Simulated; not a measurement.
{"material": "amorphous Tm₀.₉Ga₀.₁O₁.₅ on GaN", "family": "amorphous insulators on GaN and silicon carbide", "design": {"channel": "GaN", "host": "Tm", "guest": "Ga", "share": 0.1, "nitrogen": 0}, "what": "one cell of amorphous Tm₀.₉Ga₀.₁O₁.₅", "formula": "Ga4Tm36O60", "method": "Quenched from the melt with the learned potential PET-MAD, which also gave the vibrations, and relaxed with its cell in r²SCAN (our DFT code). The gap with vibrations is from one snapshot, so its difference from the gap at rest is noisy. A gap is at Γ. It passes over one filled level for every 20 anions, and up to as many empty ones that are spread over fewer than ten atoms. The optical permittivity is from r²SCAN in VASP.", "check_against_measurements": {"summary": "Barriers for holes were compared with 18 photoemission values from three groups, mostly of simple oxides on GaN. A change of insulator within one group's values was 0.63 eV off, against 1.03 eV for predicting no change, but among the metal oxides alone it was hardly better than predicting no change. Barriers for electrons failed the same check (1.6 eV off, no better than no change), and oxynitrides, the interface's own dipole and the other properties are unchecked.", "properties": {"barrier for holes": {"bar": "missed, with an error in a change of 0.63 eV, where 0.5 was allowed and predicting no change gives 1.03", "least_change_taken_as_resolved": "0.65 eV"}}, "failed": {"barrier for electrons": "an error in a change of 1.63 eV, against a bar of 0.50 and 1.60 for predicting no change"}}, "known_limit": "Against 12 measured cases on GaN and SiC, ten of this method's conduction edges were within about 0.8 eV, as often high as low. MgO's was about 3 eV too low, and that of an oxide of Al and Ti 1.5 eV too high. So a change in the barrier for electrons between insulators was no better than predicting none. Where our DFT code holds a lanthanide's 4f shell in the core, it uses pslibrary's PAW files with an added f projector. That projector was set by agreement with VASP, so a repeat in VASP isn't wholly independent.", "caveats": ["The learned potential treated Tm as Lu. DFT has Tm with its 4f shell in the core, so the edges leave out any 4f levels.", "By our own rule, a cell is partly crystallised if its cations' strongest Bragg peak is over half a perfect crystal's. Glassy ones have 0.15 to 0.4 of it, and some lie between.", "The hybrid's gaps of these glasses can miss those of real films by about 2 eV either way. Silica's is 9.9 eV against a measured 8.9 (Afanas'ev and Stesmans, 2000), and MgO's barriers on GaN are 2.3 eV for holes and 0.1 for electrons, against a measured 1.2 and 2.8 (Supardan and colleagues, 2019)."], "quench_ps": 14.1, "partly_crystallised": false, "density_g_cm3": 8.537, "optical_permittivity_zz": 3.665, "gap_ev": {"r2scan": 3.702, "hse06": 4.715, "dielectric_dependent_pbe0": 5.657, "dielectric_dependent_pbe0_with_vibrations": 5.516}, "cations": {"Ga": {"anions_around": 4.0, "median_bond_angstrom": 1.869}, "Tm": {"anions_around": 6.167, "median_bond_angstrom": 2.228}}, "largest_force_left_ev_angstrom": 0.017, "structure_from_learned_potential": {"lattice_angstrom": [[11.165, 0.0, 0.0], [0.0, 11.165, 0.0], [0.0, 0.0, 11.165]], "sites_fractional": [["Tm", 0.0945, 0.0162, 0.5616], ["Tm", 0.5515, 0.3671, 0.6112], ["O", 0.2243, 0.4252, 0.1564], ["Ga", 0.0541, 0.4744, 0.6182], ["Tm", 0.6886, 0.2065, 0.9267], ["O", 0.9647, 0.075, 0.4282], ["Tm", 0.8711, 0.2082, 0.6744], ["Tm", 0.7997, 0.4283, 0.4083], ["O", 0.4398, 0.6854, 0.6732], ["O", 0.9353, 0.6147, 0.7932], ["Tm", 0.5423, 0.0533, 0.6425], ["O", 0.8787, 0.8353, 0.7663], ["Tm", 0.9424, 0.7113, 0.409], ["Tm", 0.3768, 0.0863, 0.3917], ["O", 0.6807, 0.4803, 0.5444], ["O", 0.872, 0.158, 0.9006], ["O", 0.6103, 0.7521, 0.9589], ["Tm", 0.5672, 0.8326, 0.3731], ["O", 0.161, 0.5888, 0.9356], ["O", 0.4862, 0.4161, 0.7822], ["Tm", 0.1101, 0.2313, 0.8257], ["Tm", 0.9244, 0.2305, 0.1096], ["Tm", 0.0636, 0.7569, 0.0425], ["O", 0.9778, 0.5906, 0.0954], ["O", 0.6749, 0.9813, 0.3321], ["O", 0.8746, 0.833, 0.0172], ["O", 0.1093, 0.1735, 0.2142], ["O", 0.2226, 0.1657, 0.4572], ["Tm", 0.5516, 0.9224, 0.8823], ["O", 0.907, 0.8385, 0.2748], ["Tm", 0.0363, 0.9894, 0.2665], ["O", 0.0796, 0.2084, 0.6324], ["Ga", 0.6012, 0.7222, 0.6554], ["O", 0.7271, 0.0904, 0.5789], ["Ga", 0.2742, 0.547, 0.0493], ["Tm", 0.7747, 0.1327, 0.389], ["Tm", 0.4726, 0.741, 0.0899], ["Tm", 0.0517, 0.5046, 0.2408], ["O", 0.6008, 0.5163, 0.1369], ["Tm", 0.7842, 0.7201, 0.8763], ["O", 0.1073, 0.0695, 0.9202], ["O", 0.8591, 0.5739, 0.3008], ["Tm", 0.5853, 0.3263, 0.1843], ["Tm", 0.9481, 0.9786, 0.881], ["Tm", 0.402, 0.2564, 0.8676], ["Tm", 0.8096, 0.9111, 0.6094], ["O", 0.42, 0.9067, 0.2412], ["O", 0.9254, 0.5491, 0.545], ["O", 0.6844, 0.7664, 0.5164], ["O", 0.376, 0.4442, 0.5726], ["O", 0.7207, 0.3221, 0.7503], ["O", 0.141, 0.8771, 0.1571], ["O", 0.4547, 0.1824, 0.2471], ["O", 0.7841, 0.5398, 0.9633], ["O", 0.0646, 0.3216, 0.0017], ["O", 0.4182, 0.9326, 0.7407], ["O", 0.5447, 0.1243, 0.8234], ["Tm", 0.2581, 0.8012, 0.2889], ["Tm", 0.2681, 0.5642, 0.4753], ["O", 0.4108, 0.5747, 0.9566], ["O", 0.3926, 0.9006, 0.9885], ["Tm", 0.9905, 0.4931, 0.927], ["O", 0.8719, 0.0744, 0.1985], ["O", 0.8791, 0.2872, 0.5029], ["O", 0.5391, 0.3166, 0.9926], ["O", 0.9435, 0.0333, 0.6935], ["Tm", 0.3361, 0.5399, 0.7675], ["Tm", 0.4408, 0.052, 0.1111], ["O", 0.7479, 0.2854, 0.0933], ["O", 0.1985, 0.94, 0.4052], ["O", 0.6391, 0.7612, 0.2051], ["O", 0.6702, 0.6131, 0.7589], ["O", 0.3143, 0.185, 0.0252], ["O", 0.1204, 0.6441, 0.3569], ["O", 0.6485, 0.8773, 0.7218], ["O", 0.9791, 0.3881, 0.7454], ["O", 0.0991, 0.8368, 0.8791], ["O", 0.1412, 0.4085, 0.4897], ["Tm", 0.8031, 0.4945, 0.6931], ["Tm", 0.052, 0.2497, 0.4122], ["O", 0.4656, 0.9513, 0.4964], ["O", 0.2463, 0.3692, 0.792], ["O", 0.3, 0.6719, 0.1517], ["O", 0.6806, 0.2946, 0.3468], ["Tm", 0.5892, 0.4978, 0.9334], ["O", 0.9533, 0.3476, 0.2727], ["Tm", 0.763, 0.617, 0.1445], ["Tm", 0.048, 0.7524, 0.7136], ["Tm", 0.272, 0.2738, 0.6043], ["Ga", 0.1947, 0.2643, 0.1056], ["O", 0.1895, 0.8889, 0.6725], ["O", 0.6224, 0.0271, 0.0393], ["O", 0.3719, 0.7189, 0.4277], ["O", 0.1732, 0.6, 0.6442], ["Tm", 0.3492, 0.8335, 0.5913], ["O", 0.9791, 0.8338, 0.5473], ["O", 0.2804, 0.1423, 0.7592], ["Tm", 0.2525, 0.9633, 0.8489], ["Tm", 0.7597, 0.9215, 0.1663], ["O", 0.4554, 0.2015, 0.5545]]}, "structure_after_r2scan": {"lattice_angstrom": [[10.862, -0.265, 0.183], [-0.265, 11.444, 0.06], [0.183, 0.06, 11.466]], "sites_fractional": [["Tm", 0.0869, 0.0194, 0.564], ["Tm", 0.5506, 0.3707, 0.6284], ["O", 0.2234, 0.4389, 0.1504], ["Ga", 0.0573, 0.4744, 0.6189], ["Tm", 0.703, 0.2121, 0.9092], ["O", 0.9632, 0.0751, 0.425], ["Tm", 0.8675, 0.2035, 0.6643], ["Tm", 0.8079, 0.4214, 0.4009], ["O", 0.4201, 0.6738, 0.6615], ["O", 0.9227, 0.6136, 0.7961], ["Tm", 0.5123, 0.0737, 0.6448], ["O", 0.8897, 0.8383, 0.7827], ["Tm", 0.957, 0.7017, 0.4225], ["Tm", 0.3736, 0.092, 0.3962], ["O", 0.6818, 0.4693, 0.536], ["O", 0.8882, 0.1815, 0.8539], ["O", 0.6201, 0.7969, 0.9888], ["Tm", 0.5595, 0.8313, 0.3702], ["O", 0.173, 0.5479, 0.9106], ["O", 0.4791, 0.4159, 0.8046], ["Tm", 0.0842, 0.2367, 0.84], ["Tm", 0.9058, 0.2453, 0.1573], ["Tm", 0.0668, 0.7852, 0.0657], ["O", 0.9872, 0.6031, 0.0868], ["O", 0.6852, 0.9687, 0.3148], ["O", 0.8785, 0.8332, 0.0301], ["O", 0.1123, 0.1894, 0.2274], ["O", 0.2177, 0.1673, 0.4653], ["Tm", 0.564, 0.9373, 0.8766], ["O", 0.0182, 0.8077, 0.2705], ["Tm", 0.0452, 0.0015, 0.267], ["O", 0.0753, 0.2029, 0.6444], ["Ga", 0.5889, 0.7053, 0.6612], ["O", 0.7111, 0.0742, 0.581], ["Ga", 0.2637, 0.5593, 0.0411], ["Tm", 0.7704, 0.1117, 0.4], ["Tm", 0.4599, 0.7618, 0.0917], ["Tm", 0.0671, 0.5342, 0.2357], ["O", 0.6066, 0.4853, 0.1574], ["Tm", 0.7689, 0.7233, 0.8773], ["O", 0.1007, 0.0595, 0.8885], ["O", 0.8621, 0.582, 0.3044], ["Tm", 0.5913, 0.2997, 0.1751], ["Tm", 0.918, 0.9948, 0.8808], ["Tm", 0.3974, 0.2478, 0.8712], ["Tm", 0.7989, 0.8974, 0.6235], ["O", 0.4154, 0.8872, 0.2296], ["O", 0.9293, 0.54, 0.5397], ["O", 0.6618, 0.768, 0.5228], ["O", 0.3776, 0.4441, 0.5944], ["O", 0.7153, 0.3224, 0.7386], ["O", 0.1782, 0.9351, 0.143], ["O", 0.444, 0.1596, 0.2324], ["O", 0.768, 0.556, 0.9761], ["O", 0.0392, 0.3211, 0.0171], ["O", 0.4291, 0.9189, 0.7357], ["O", 0.5486, 0.1248, 0.824], ["Tm", 0.2368, 0.8004, 0.2998], ["Tm", 0.2864, 0.5693, 0.4963], ["O", 0.4221, 0.5936, 0.9813], ["O", 0.3976, 0.9236, 0.9834], ["Tm", 0.976, 0.4986, 0.9322], ["O", 0.8835, 0.0592, 0.181], ["O", 0.8775, 0.2814, 0.4948], ["O", 0.5366, 0.3019, 0.9957], ["O", 0.9239, 0.0287, 0.6851], ["Tm", 0.3239, 0.5257, 0.7752], ["Tm", 0.3419, 0.0371, 0.119], ["O", 0.759, 0.2945, 0.0643], ["O", 0.2057, 0.9523, 0.4016], ["O", 0.6313, 0.7509, 0.2103], ["O", 0.6587, 0.599, 0.7616], ["O", 0.2804, 0.1954, 0.0187], ["O", 0.1373, 0.6342, 0.3816], ["O", 0.6564, 0.8326, 0.7494], ["O", 0.9751, 0.3952, 0.7439], ["O", 0.1302, 0.8114, 0.8892], ["O", 0.1534, 0.4058, 0.5041], ["Tm", 0.8031, 0.4943, 0.6891], ["Tm", 0.0601, 0.2597, 0.4144], ["O", 0.464, 0.9627, 0.4942], ["O", 0.2446, 0.3472, 0.7898], ["O", 0.2423, 0.6883, 0.137], ["O", 0.7344, 0.2676, 0.3005], ["Tm", 0.5798, 0.4848, 0.9549], ["O", 0.9772, 0.3741, 0.2848], ["Tm", 0.7543, 0.6143, 0.1561], ["Tm", 0.051, 0.7515, 0.7298], ["Tm", 0.2696, 0.272, 0.6106], ["Ga", 0.1788, 0.2858, 0.1072], ["O", 0.1867, 0.8947, 0.6674], ["O", 0.72, 0.0268, 0.9694], ["O", 0.3716, 0.7316, 0.4243], ["O", 0.172, 0.601, 0.6509], ["Tm", 0.3505, 0.8345, 0.5895], ["O", 0.969, 0.8264, 0.5556], ["O", 0.3227, 0.1319, 0.7327], ["Tm", 0.2535, 0.9591, 0.8347], ["Tm", 0.7424, 0.9244, 0.1298], ["O", 0.4641, 0.2181, 0.5364]]}, "run_times": ["r²SCAN and HSE06 on the channel's crystal in our DFT code (4 atoms): 11 s on 16 vCPUs (Intel Xeon).", "melt, quench and vibrations of the glass with PET-MAD, 6 runs (100 atoms): 1,895 to 3,968 s each on 4 vCPUs (AMD EPYC).", "r²SCAN relaxation of the glass in our DFT code, 6 runs (100 atoms): 242 to 997 s each on 16 vCPUs (AMD EPYC, Intel Xeon).", "levels of the glass in our DFT code, once with HSE06 and twice with dielectric-dependent PBE0, 6 runs (100 atoms): 244 to 625 s each on 16 vCPUs (AMD EPYC, Intel Xeon).", "melt and quench of the insulator on the channel with PET-MAD, 10 runs (282 atoms): 1,004 to 2,566 s each on 16 vCPUs (AMD EPYC, Intel Xeon).", "r²SCAN relaxation of the stack in our DFT code, 10 runs (372 atoms): 448 to 1,087 s each on 16 vCPUs (AMD EPYC, Intel Xeon)."]}